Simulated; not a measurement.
{"formula": "LaSb3O9", "space_group": "Cmcm", "property": "self-trapping of a carrier as a small polaron", "of": {"carrier": "electron"}, "method": {"name": "r²SCAN supercell at one k-point, searched from several distortions in PBEsol, with the carrier's self-interaction avoided by taking its energy from an orbital of the distorted, neutral cell and its forces from a run with a twentieth of it, and corrected for the cell's size", "program": "VASP 6.6.1, with our DFT code for the permittivities, and pydefect 0.10.1 for the correction", "known_error": "In 34 cases in oxides and halides, of which only three were free holes, it agreed with measurement on whether a carrier traps itself."}, "notes": ["A starting distortion around a single atom was calculated for Sb, and for no other element.", "Only a few of the crystal's bonds and sites were distorted, so a trap elsewhere isn't ruled out.", "The values leave out spin–orbit coupling.", "The remaining notes are on the crystal's structure and ground state.", "The gap in r²SCAN is typically 20 to 30% too narrow, by our tests."], "values": {"trapping_energy_eV": 0.0}, "structure": {"cell": {"a": 6.556, "b": 8.894, "c": 11.816}, "sites": [["La", "4c", 0, 0.2552, 0.25], ["Sb", "4a", 0, 0, 0], ["Sb", "8f", 0, 0.3783, 0.5917], ["O", "4c", 0, 0.5607, 0.25], ["O", "8f", 0, 0.1638, 0.6151], ["O", "8f", 0, 0.3961, 0.074], ["O", "16h", 0.196, 0.112, 0.0984]], "relaxed_in": "r²SCAN", "starting_structure": "a measured one from the Crystallography Open Database"}, "ground_state": {"method": "r²SCAN", "program": "our DFT code", "energy_above_hull_meV_per_atom": 0, "magnetic_order": "none"}, "notes_on_the_results": {"notes": ["The supercell has 104 atoms, and its images lie 11.0 Å apart. In that cell, at one mean-value k-point, away from Γ, VASP relaxed three starting distortions with PBEsol, and then with r²SCAN the lowest that stayed localised and the likeliest that didn't. In r²SCAN, at that k-point, the undistorted cell's lowest empty orbital is 55% on O and 42% on Sb, counting only what lies within spheres about the atoms, which would miss much of it if it is s-like.", "No self-trapped electron was found. Held on a single Sb (one with 6 O neighbours), it costs 0.32 eV more than a free electron at the conduction-band bottom, and is on the verge of spreading out. So the trapping energy is given as 0. A large polaron, wider than the cell, isn't ruled out.", "The remaining notes are on the crystal's structure and ground state.", "The crystal's relaxation began in space group P2_1/m with 26 atoms in the primitive cell, and ended within 0.03 Å of the higher symmetry of space group Cmcm."]}, "run_times": {"this_property": ["Our DFT code, r²SCAN single point (26 atoms, 24 k-points): 29 s on 4 vCPUs (Intel Xeon).", "Our DFT code, r²SCAN single point (26 atoms, 120 k-points): 14 s on 16 vCPUs (AMD EPYC).", "Our DFT code, r²SCAN DFPT Γ-point phonons, permittivity and Born charges with their ground state (26 atoms, 48 k-points, further k-points of its own for the field's response): 2.1 min on 16 vCPUs (AMD EPYC).", "pydefect, finite-size charge corrections, 4 runs: 3 to 5 s each on 4 vCPUs, summing to 16 s."]}}